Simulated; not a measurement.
{"formula": "TaRhSn", "space_group": "F-43m", "property": "surface energy and band edges", "of": {"face": "(1 0 0)", "terminations": ["Rh, with TaSn at 1.54 Å beneath it as cut", "TaSn, with Rh at 1.54 Å beneath it as cut"]}, "method": {"name": "r²SCAN on a slab", "program": "dft"}, "notes": ["The cut breaks 10.6 Rh–Sn (2.67 Å), 10.6 Ta–Rh (2.67 Å) and 10.6 Ta–Sn (3.08 Å) bonds per nm², for the two new faces together.", "The slab's two sides differ, so its energy and stress are their means, and any pair of numbers is in the order of the terminations.", "The slab is bare and stoichiometric. A learned potential (PET-OMat) chose its cut.", "The values leave out spin–orbit coupling.", "The remaining notes are on the crystal's structure and ground state.", "In an intermetallic compound, boride, carbide or silicide of a transition metal, the gap in r²SCAN can be too wide as well as too narrow.", "With spin–orbit coupling a gap in r²SCAN is usually too narrow, so it needn't be nearer the real one than the gap without."], "caution": "Some of these results are doubtful; see the notes after them.", "values": {"mean_surface_energy_J_per_m2": null, "ionisation_energy_eV": null, "electron_affinity_eV": null}, "structure": {"cell": {"a": 6.155}, "sites": [["Ta", "4a", 0, 0, 0], ["Rh", "4c", 0.25, 0.25, 0.25], ["Sn", "4b", 0.5, 0.5, 0.5]], "relaxed_in": "r²SCAN", "starting_structure": "a calculated one from the Materials Project", "slab": {"atoms": 42, "thickness_A": 21.5, "surface_cell": {"a": 6.16, "b": 6.16, "gamma": 90.0}}}, "ground_state": {"method": "r²SCAN", "program": "dft", "energy_above_hull_meV_per_atom": 0, "magnetic_order": "none"}, "notes_on_the_results": {"notes": ["As cut, the slab has an electric field inside, from a polar cut or from charge that passes between its sides, and it wasn't relaxed. Another termination of this face needn't have one. Such a field tilts a slab's levels, and makes its energy depend on its thickness. So its figures are unreliable, and none is given as a value."], "on_the_method": {"known_error": "None applies, since it gives no value."}}, "run_times": {"this_property": ["The learned potential PET-OMat, first guess at the structure, which DFT may not use (3 atoms): 7 s on 4 vCPUs (Intel Xeon).", "The learned potential PET-OMat, screening and relaxations of candidate slabs, 5 runs (at most 128 atoms): from 29 s (1 face) to 64 s (7 faces) on 16 vCPUs (Intel Xeon), summing to 3.4 min.", "r²SCAN relaxation in a fixed cell, 4 runs (cell with vacuum): from 31 s (21 atoms, 12 k-points, 5 steps) to 88 s (30 atoms, 36 k-points, 6 steps) on 4 vCPUs, summing to 3.9 min.", "r²SCAN relaxation in a fixed cell (21 atoms, 54 k-points, cell with vacuum, 5 steps): 4 s on one H100 GPU.", "r²SCAN relaxation in a fixed cell (30 atoms, 36 k-points, cell with vacuum, 5 steps): 75 s on 16 vCPUs (AMD EPYC).", "r²SCAN single point, 3 runs: from 29 s (3 atoms, 3,588 k-points) to 43 s (30 atoms, 81 k-points, cell with vacuum) on 16 vCPUs (AMD EPYC), summing to 1.7 min.", "r²SCAN single point, 3 runs: from 46 s (3 atoms, 3,510 k-points) to 75 s (3 atoms, 3,211 k-points) on 4 vCPUs, summing to 3.1 min.", "r²SCAN single point (30 atoms, 78 k-points, cell with vacuum): 5 s on one H100 GPU.", "r²SCAN relaxation in a fixed cell, 6 runs (cell with vacuum): from 36 s (42 atoms, 36 k-points, 5 steps) to 9.4 min (84 atoms, 20 k-points, 7 steps) on 16 vCPUs, summing to 23 min.", "r²SCAN single point, 15 runs: from 9 s (18 atoms, 169 k-points, cell with vacuum) to 12 min (84 atoms, 42 k-points, cell with vacuum) on 16 vCPUs, summing to 41 min.", "r²SCAN single point, 7 runs: from 5 s (6 atoms, 128 k-points) to 74 s (30 atoms, 16 k-points, cell with vacuum) on 4 vCPUs (Intel Xeon), summing to 3.1 min.", "r²SCAN single point with band energies, 2 runs (bands at 26 k-points, cell with vacuum): 2.8 min (30 atoms, 117 k-points) and 3.8 min (42 atoms, 78 k-points) on 16 vCPUs (Intel Xeon).", "r²SCAN single point with band energies, 2 runs (3 atoms, bands at 1 k-point): 4 s (6×6×6 k-mesh) and 4 s (5×5×5 k-mesh) on 4 vCPUs (Intel Xeon).", "HSE06 single point with band energies (3 atoms, 6×6×6 k-mesh, bands at 1 k-point): 16 s on 16 vCPUs (AMD EPYC).", "HSE06 single point, 4 runs (cell with vacuum): from 85 s (21 atoms, 20 k-points) to 18 min (60 atoms, 9 k-points) on 16 vCPUs (Intel Xeon), summing to 28 min.", "Together these used 29 vCPU-hours and 9 s of an H100.", "These runs were for 6 cuts of its faces together."]}}